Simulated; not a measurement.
{"formula": "MnRhP", "space_group": "P-62m", "property": "Bader charges", "method": {"name": "r²SCAN, with Bader's analysis of the density", "program": "our DFT code", "known_error": "In our tests on over 100 crystals, our DFT code's and VASP's mean charges of an element differed by 0.01 e in the median, and by about 0.3 e at most, in perchlorates, where our DFT code's match a calculation with all the electrons."}, "notes": ["Sites are numbered by element in the order of the structure's list, and are given only where an element's atoms differ by 0.05 e or more.", "A range is over the atoms of one site, which the magnetic order or its distortion makes unlike.", "A Bader charge is not an oxidation state: in a salt it's usually smaller, and in an alloy it also counts how the atoms share the space.", "Our own script averages the atoms' charges, and gives any maximum of the density on a bond between two like atoms of a non-metal or metalloid to those atoms.", "Electrons between the atoms, as in an electride, count as an atom's unless the density has a maximum there.", "The remaining notes are on the crystal's structure and ground state.", "A real form can lie above another if it is made at high pressure or temperature. DFT can also misrank two forms, as r²SCAN puts rutile above anatase, and hcp Co above bcc.", "r²SCAN can give a metal moments that are too large, or that the real one lacks, and can choose the wrong order.", "r²SCAN's large moments on Mn made several metals' volumes over 5% too large in our tests."], "caution": "The crystal's structure or ground state is in some doubt; see the notes after the results.", "values": {"mean_charges_e": {"Mn": 0.99, "Rh": -0.37, "P": -0.61}, "charges_of_unlike_sites_e": {"P1": -0.45, "P2": {"from": -0.74, "to": -0.65}}, "mean_basin_volumes_Å3": {"Mn": 10.3, "Rh": 15.3, "P": 14.7}}, "structure": {"cell": {"a": 6.233, "c": 3.594}, "sites": [["Mn", "3f", 0.4074, 0, 0], ["Rh", "3g", 0.7392, 0, 0.5], ["P", "1a", 0, 0, 0], ["P", "2d", "1/3", "2/3", 0.5]], "relaxed_in": "r²SCAN", "starting_structure": "a calculated one from the Materials Project"}, "ground_state": {"method": "r²SCAN", "program": "our DFT code", "energy_above_hull_meV_per_atom": 7, "magnetic_order": "antiferromagnetic"}, "notes_on_the_results": {"notes": ["The remaining notes are on the crystal's structure and ground state.", "The crystal lies 7 meV per atom above another structure of this formula, one built by analogy with a form of MnCoP, in space group Pnma.", "In its magnetic order, a distortion shifts atoms by up to 0.02 Å, which is averaged out in the structure that is given."]}, "run_times": {"this_property": ["Our DFT code, r²SCAN single point with Bader charges (36 atoms, 256 k-points, spin-polarised): 57 s on 16 vCPUs (AMD EPYC)."]}}